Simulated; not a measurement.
{"material": "YTe on InGaAs₂(001)", "family": "metallic compounds on III–V and II–VI semiconductors", "design": {"semiconductor": "InGaAs2", "face": "(001)", "contact": "YTe"}, "name": "YTe on InGaAs₂(001)", "semiconductor": "InGaAs2", "semiconductor_face": "(001)", "contact": "YTe", "contact_structure": "relaxed from COD 9008769", "contact_space_group": "Fm-3m", "spin": "none, so any magnetic order is left out", "terminating_element": null, "segregated_element": null, "method": "Periodic cells of alternating semiconductor and contact, each with two interfaces and its own orientation of the contact, which takes the strain. The learned potential PET-MAD chose each cell's endings and arrangement. Our DFT code then relaxed all but the semiconductor's middle in r²SCAN (PAW, 480 eV). A barrier joins r²SCAN's Fermi level to the bulk's HSE06 band edges through the electrostatic potential in that middle, with spin–orbit coupling in the valence edge. It and the interface energy are means of the cell's two interfaces. The interface energy is against the bulk semiconductor and the strained contact, whose strain energy is the learned potential's, at the chemical potentials given, which are in the middle of any range that is left free, and against the pure element for any added atoms. That with no reservoir has each cell at the potentials that favour it least, of those that the two crystals allow with the difference between the two mixed elements held as given. A relaxation has settled once its forces are under 0.12 eV/Å and the next step promises under 0.03 eV, or once they are under 0.35 eV/Å and two steps have gained under 0.03 eV.", "check_against_measurements": {"summary": "This method failed its comparison with measurements on such contacts. Against 47 published barriers of cleanly laid contacts on III–V crystals, nearly all pure metals and two on an antimony-covered face, it was 0.30 eV off (root mean square), and 0.19 eV too low on average. The difference between two contacts on one crystal was 0.22 eV off, which is worse than the 0.17 eV of predicting none, though the difference between two semiconductors under one metal did beat that. These compounds, the ordered alloys and interface energies are unchecked. So these values are this method's, and aren't known to be a real contact's.", "properties": {}}, "notes": ["arsenic's chemical potential is against its layers as r²SCAN relaxed them, which lie much further apart than in grey arsenic", "every interface is clean and at 0 K; the search lets the outer 3 to 4 Å of each crystal mix, which for a reactive metal can take up most or all of the contact, as that may be only 11 Å thick", "the search is short and can miss the lowest arrangement, and the barriers have no image lowering or band bending", "the k-mesh is shifted to leave out the zone's centre, so states at a band's very edge aren't sampled; a negative barrier means that the Fermi level lies in the band, and its size is rough", "VASP supplied the band edges' small steps from the k-mesh to the true extrema, and the spin–orbit shift", "the two mixed elements' chemical potentials differ as the energies of formation of InAs and GaAs do, or as nearly as the contact allows", "InGaAs₂ is an ordered crystal, which stands for the alloy with equal parts"], "caution": "Some of these results are doubtful; see the notes after them.", "electron_barrier_eV": -0.44, "hole_barrier_eV": 0.96, "hse06_band_gap_eV": 0.52, "interface_energy_J_per_m2": -0.33, "interface_energy_with_no_reservoir_J_per_m2": 0.14, "values_are": "means over the cells", "cells_without_a_result": 0, "barrier_standard_error_eV": 0.07, "barrier_standard_error_is": "from the 0.14 eV by which such a contact's cells usually scatter", "chemical_potentials_against_the_elements_eV": {"In": -0.36, "Ga": -0.49, "As": -0.36, "Y": -1.54, "Te": -1.54}, "cells": [{"contact_face": "(110)", "contact_strains_percent": [1.1, -4.7], "area_angstrom2": 103.5, "formula": "As54Ga24In24Te22Y27", "electron_barrier_eV": -0.49, "hole_barrier_eV": 1.01, "interface_energy_J_per_m2": -0.19, "rough_electron_barriers_at_the_semiconductors_upper_and_lower_faces_from_the_field_in_its_middle_eV": [-0.38, -0.61], "k_mesh": [4, 2, 1], "largest_force_eV_per_angstrom": 0.112, "relaxation_settled": true, "thickest_mixed_layer_angstrom": 2.6, "contact_atoms": 49, "contact_atoms_over_3.6_angstrom_from_the_semiconductors": 36, "structure_from_the_learned_potential": {"lattice_angstrom": [[8.308, 0.0, 0.0], [0.0, 12.462, 0.0], [1.976, 3.765, 39.985]], "species": ["Te", "Te", "Y", "Y", "Y", "Y", "Te", "Te", "Te", "Te", "Te", "Te", "Y", "Y", "Y", "Y", "Y", "As", "As", "As", "As", "As", "As", "In", "In", "In", "In", "In", "In", "As", "As", "As", "As", "As", "As", "Ga", "Ga", "Ga", "Ga", "Ga", "Ga", "As", "As", "As", "As", "As", "As", "In", "In", "In", "In", "In", "In", "As", "As", "As", "As", "As", "As", "Ga", "Ga", "Ga", "Ga", "Ga", "Ga", "As", "As", "As", "As", "As", "As", "In", "In", "In", "In", "In", "In", "As", "As", "As", "As", "As", "As", "Ga", "Ga", "Ga", "Ga", "Ga", "Ga", "As", "As", "As", "As", "As", "As", "In", "In", "In", "In", "In", "In", "As", "As", "As", "As", "As", "As", "Ga", "Ga", "Ga", "Ga", "Ga", "Ga", "Y", "Y", "As", "As", "As", "As", "Y", "Y", "Y", "Y", "Te", "Te", "As", "As", "Y", "Y", "Te", "Te", "Te", "Te", "Y", "Y", "Y", "Te", "Y", "Te", "Y", "Te", "Y", "Te", "Y", "Te", "Y", "Te", "Y", "Te", "Y", "Te"], "cartesian_positions_angstrom": [[2.133, 2.372, -17.211], [6.188, 2.371, -17.209], [6.169, 11.755, -17.114], [2.136, 11.755, -17.105], [6.166, 5.483, -17.055], [2.14, 5.486, -17.053], [6.229, 8.622, -16.938], [2.076, 8.622, -16.941], [8.308, 4.779, -15.083], [8.305, 12.195, -15.061], [4.155, 5.577, -14.848], [4.156, 11.716, -14.858], [4.161, 8.575, -14.282], [8.314, 2.141, -12.92], [4.157, 1.889, -12.786], [8.311, 10.522, -12.582], [8.308, 6.194, -12.507], [6.264, 8.368, -12.24], [2.049, 8.367, -12.243], [6.22, 3.946, -12.007], [2.094, 3.946, -12.007], [6.294, 0.184, -11.908], [2.025, 0.182, -11.908], [6.054, 6.174, -10.36], [2.259, 6.174, -10.363], [6.104, 10.406, -10.312], [2.21, 10.404, -10.314], [6.325, 2.12, -10.046], [1.988, 2.119, -10.046], [8.31, 6.235, -8.888], [8.311, 10.38, -8.821], [4.155, 6.24, -8.63], [4.157, 10.393, -8.634], [4.156, 2.082, -8.61], [8.31, 2.085, -8.441], [0.004, -0.077, -7.264], [8.312, 4.247, -7.283], [8.312, 8.299, -7.42], [4.158, 12.488, -7.244], [4.157, 4.135, -7.244], [4.157, 8.323, -7.24], [6.237, -0.022, -5.922], [6.241, 4.181, -5.928], [6.272, 8.304, -5.969], [2.079, 12.44, -5.922], [2.074, 4.181, -5.927], [2.043, 8.304, -5.969], [6.231, 10.385, -4.323], [6.231, 2.077, -4.323], [6.231, 6.231, -4.323], [2.077, 10.385, -4.323], [2.077, 2.077, -4.323], [2.077, 6.231, -4.323], [0.0, 10.385, -2.726], [8.308, 2.077, -2.726], [8.308, 6.231, -2.726], [4.154, 10.385, -2.726], [4.154, 2.077, -2.726], [4.154, 6.231, -2.726], [0.0, 0.0, -1.363], [8.308, 4.154, -1.363], [8.308, 8.308, -1.363], [4.154, 12.462, -1.363], [4.154, 4.154, -1.363], [4.154, 8.308, -1.363], [6.231, 0.0, 0.0], [6.231, 4.154, 0.0], [6.231, 8.308, 0.0], [2.077, 12.462, 0.0], [2.077, 4.154, 0.0], [2.077, 8.308, 0.0], [6.231, 10.385, 1.597], [6.231, 2.077, 1.597], [6.231, 6.231, 1.597], [2.077, 10.385, 1.597], [2.077, 2.077, 1.597], [2.077, 6.231, 1.597], [0.0, 10.385, 3.195], [8.308, 2.077, 3.195], [8.308, 6.231, 3.195], [4.154, 10.385, 3.195], [4.154, 2.077, 3.195], [4.154, 6.231, 3.195], [0.0, 0.0, 4.557], [8.308, 4.154, 4.557], [8.308, 8.308, 4.557], [4.154, 12.462, 4.557], [4.154, 4.154, 4.557], [4.154, 8.308, 4.557], [6.237, -0.017, 5.86], [6.239, 4.198, 5.973], [6.244, 8.282, 5.99], [2.068, 12.422, 5.858], [2.06, 4.188, 5.988], [2.073, 8.275, 5.996], [2.023, 2.015, 7.421], [6.262, 2.042, 7.432], [6.329, 10.425, 7.489], [2.049, 10.407, 7.502], [2.034, 6.231, 7.662], [6.196, 6.234, 7.65], [4.135, 1.878, 8.942], [4.2, 10.563, 8.995], [8.294, 1.762, 9.105], [0.036, 10.712, 9.151], [8.246, 6.218, 9.47], [4.11, 6.209, 9.466], [0.024, 8.663, 10.412], [0.09, 3.797, 10.406], [3.94, 3.756, 10.43], [3.99, 8.657, 10.451], [4.303, 12.469, 10.698], [6.716, 0.718, 11.225], [1.375, 12.42, 11.302], [6.158, 6.149, 11.683], [6.13, 3.256, 11.816], [6.148, 8.982, 11.867], [1.977, 9.384, 11.857], [1.97, 2.96, 11.85], [4.071, 9.498, 13.758], [8.2, 9.403, 13.767], [8.201, 2.812, 13.748], [4.042, 2.785, 13.777], [4.017, 6.112, 13.897], [8.261, 6.113, 13.921], [8.172, 12.335, 13.894], [4.036, 12.368, 14.006], [6.134, 12.36, 15.864], [1.971, 12.362, 15.881], [1.98, 9.245, 16.09], [6.126, 9.25, 16.126], [6.134, 3.002, 16.104], [1.964, 3.008, 16.089], [6.129, 6.124, 16.114], [1.996, 6.124, 16.134], [4.024, 9.217, 18.396], [8.223, 6.136, 18.328], [4.037, 3.046, 18.37], [8.206, 12.364, 18.357], [8.233, 9.218, 18.396], [4.05, 6.133, 18.341], [8.218, 3.052, 18.388], [4.041, 12.362, 18.367], [1.979, 6.125, 20.592], [6.123, 2.997, 20.584], [1.969, 12.367, 20.738], [6.128, 9.264, 20.612], [6.14, 6.118, 20.538], [1.978, 2.999, 20.637], [6.129, 12.366, 20.718], [1.974, 9.268, 20.673]]}, "structure_relaxed_in_r2scan": {"lattice_angstrom": [[8.308, 0.0, 0.0], [0.0, 12.462, 0.0], [1.969, 3.762, 40.037]], "species": ["Te", "Te", "Y", "Y", "Y", "Y", "Te", "Te", "Te", "Te", "Te", "Te", "Y", "Y", "Y", "Y", "Y", "As", "As", "As", "As", "As", "As", "In", "In", "In", "In", "In", "In", "As", "As", "As", "As", "As", "As", "Ga", "Ga", "Ga", "Ga", "Ga", "Ga", "As", "As", "As", "As", "As", "As", "In", "In", "In", "In", "In", "In", "As", "As", "As", "As", "As", "As", "Ga", "Ga", "Ga", "Ga", "Ga", "Ga", "As", "As", "As", "As", "As", "As", "In", "In", "In", "In", "In", "In", "As", "As", "As", "As", "As", "As", "Ga", "Ga", "Ga", "Ga", "Ga", "Ga", "As", "As", "As", "As", "As", "As", "In", "In", "In", "In", "In", "In", "As", "As", "As", "As", "As", "As", "Ga", "Ga", "Ga", "Ga", "Ga", "Ga", "Y", "Y", "As", "As", "As", "As", "Y", "Y", "Y", "Y", "Te", "Te", "As", "As", "Y", "Y", "Te", "Te", "Te", "Te", "Y", "Y", "Y", "Te", "Y", "Te", "Y", "Te", "Y", "Te", "Y", "Te", "Y", "Te", "Y", "Te", "Y", "Te"], "cartesian_positions_angstrom": [[2.137, 2.349, -17.235], [6.172, 2.351, -17.235], [6.171, 11.736, -17.138], [2.136, 11.732, -17.127], [6.171, 5.455, -17.065], [2.145, 5.458, -17.067], [6.224, 8.597, -16.983], [2.073, 8.594, -16.998], [8.312, 4.742, -15.081], [8.305, 12.206, -15.08], [4.153, 5.546, -14.836], [4.154, 11.682, -14.866], [4.159, 8.544, -14.243], [8.309, 2.144, -12.954], [4.155, 1.853, -12.903], [8.309, 10.543, -12.638], [8.306, 6.201, -12.556], [6.27, 8.378, -12.237], [2.042, 8.375, -12.233], [6.207, 3.922, -11.996], [2.102, 3.924, -11.994], [6.282, 0.186, -11.87], [2.028, 0.186, -11.871], [6.055, 6.158, -10.391], [2.256, 6.159, -10.392], [6.109, 10.41, -10.336], [2.201, 10.408, -10.337], [6.313, 2.12, -10.069], [1.998, 2.12, -10.07], [8.31, 6.229, -8.855], [8.31, 10.371, -8.789], [4.155, 6.236, -8.631], [4.155, 10.378, -8.637], [4.155, 2.083, -8.59], [8.309, 2.087, -8.446], [0.001, -0.079, -7.284], [8.31, 4.25, -7.292], [8.31, 8.286, -7.413], [4.155, 12.475, -7.26], [4.155, 4.142, -7.247], [4.155, 8.311, -7.248], [6.236, -0.018, -5.918], [6.239, 4.177, -5.916], [6.265, 8.305, -5.95], [2.075, 12.444, -5.918], [2.072, 4.176, -5.916], [2.046, 8.306, -5.95], [6.231, 10.385, -4.323], [6.231, 2.077, -4.323], [6.231, 6.231, -4.323], [2.077, 10.385, -4.323], [2.077, 2.077, -4.323], [2.077, 6.231, -4.323], [0.0, 10.385, -2.726], [8.308, 2.077, -2.726], [8.308, 6.231, -2.726], [4.154, 10.385, -2.726], [4.154, 2.077, -2.726], [4.154, 6.231, -2.726], [0.0, 0.0, -1.363], [8.308, 4.154, -1.363], [8.308, 8.308, -1.363], [4.154, 12.462, -1.363], [4.154, 4.154, -1.363], [4.154, 8.308, -1.363], [6.231, 0.0, 0.0], [6.231, 4.154, 0.0], [6.231, 8.308, 0.0], [2.077, 12.462, 0.0], [2.077, 4.154, 0.0], [2.077, 8.308, 0.0], [6.231, 10.385, 1.597], [6.231, 2.077, 1.597], [6.231, 6.231, 1.597], [2.077, 10.385, 1.597], [2.077, 2.077, 1.597], [2.077, 6.231, 1.597], [0.0, 10.385, 3.195], [8.308, 2.077, 3.195], [8.308, 6.231, 3.195], [4.154, 10.385, 3.195], [4.154, 2.077, 3.195], [4.154, 6.231, 3.195], [0.0, 0.0, 4.557], [8.308, 4.154, 4.557], [8.308, 8.308, 4.557], [4.154, 12.462, 4.557], [4.154, 4.154, 4.557], [4.154, 8.308, 4.557], [6.237, 0.002, 5.86], [6.244, 4.219, 5.937], [6.246, 8.295, 5.957], [2.07, 12.452, 5.859], [2.062, 4.22, 5.947], [2.072, 8.295, 5.971], [2.018, 2.074, 7.422], [6.308, 2.085, 7.432], [6.326, 10.421, 7.492], [2.071, 10.419, 7.511], [2.029, 6.248, 7.662], [6.185, 6.249, 7.65], [4.159, 1.956, 8.868], [4.217, 10.612, 8.983], [8.316, 1.762, 9.075], [0.038, 10.685, 9.131], [8.244, 6.223, 9.429], [4.101, 6.253, 9.427], [0.001, 8.646, 10.438], [0.05, 3.787, 10.422], [3.927, 3.801, 10.414], [4.015, 8.69, 10.446], [4.21, 12.597, 10.676], [6.662, 0.712, 11.27], [1.314, 12.374, 11.411], [6.139, 6.09, 11.71], [6.094, 3.218, 11.788], [6.153, 8.938, 11.848], [1.977, 9.376, 11.847], [1.976, 2.902, 11.804], [4.071, 9.473, 13.782], [8.202, 9.384, 13.814], [8.181, 2.767, 13.724], [4.021, 2.713, 13.764], [3.996, 6.092, 13.881], [8.273, 6.075, 13.884], [8.171, 12.269, 13.965], [4.007, 12.312, 14.061], [6.125, 12.305, 15.892], [1.949, 12.324, 15.922], [1.988, 9.193, 16.092], [6.12, 9.188, 16.127], [6.123, 2.971, 16.075], [1.948, 2.973, 16.067], [6.129, 6.078, 16.076], [1.983, 6.077, 16.11], [4.015, 9.196, 18.437], [8.218, 6.096, 18.334], [4.032, 2.984, 18.403], [8.196, 12.324, 18.368], [8.238, 9.211, 18.431], [4.039, 6.092, 18.336], [8.207, 2.977, 18.417], [4.03, 12.323, 18.384], [1.971, 6.107, 20.637], [6.116, 2.975, 20.624], [1.949, 12.336, 20.752], [6.128, 9.234, 20.658], [6.124, 6.085, 20.573], [1.971, 2.984, 20.677], [6.127, 12.347, 20.723], [1.97, 9.236, 20.733]]}}, {"contact_face": "(100)", "contact_strains_percent": [-4.7, -4.7], "area_angstrom2": 69.0, "formula": "As32Ga16In15Te20Y21", "electron_barrier_eV": -0.45, "hole_barrier_eV": 0.96, "interface_energy_J_per_m2": -0.49, "rough_electron_barriers_at_the_semiconductors_upper_and_lower_faces_from_the_field_in_its_middle_eV": [-0.62, -0.27], "depth_of_the_deepest_atom_whose_bonding_differs_from_the_bulks_angstrom": 3.4, "k_mesh": [4, 4, 1], "largest_force_eV_per_angstrom": 0.227, "relaxation_settled": true, "thickest_mixed_layer_angstrom": 1.2, "contact_atoms": 41, "contact_atoms_over_3.6_angstrom_from_the_semiconductors": 32, "structure_from_the_learned_potential": {"lattice_angstrom": [[8.308, 0.0, 0.0], [0.0, 8.308, 0.0], [2.111, -0.037, 40.647]], "species": ["Te", "Te", "Te", "Te", "Y", "Y", "Y", "Y", "As", "As", "As", "As", "In", "Y", "In", "In", "Ga", "Ga", "Ga", "Ga", "As", "As", "As", "As", "In", "In", "In", "In", "As", "As", "As", "As", "Ga", "Ga", "Ga", "Ga", "As", "As", "As", "As", "In", "In", "In", "In", "As", "As", "As", "As", "Ga", "Ga", "Ga", "Ga", "As", "As", "As", "As", "In", "In", "In", "In", "As", "As", "As", "As", "Ga", "Ga", "Ga", "Ga", "As", "As", "As", "As", "Y", "Y", "Y", "Y", "Te", "Te", "Te", "Te", "Y", "Y", "Y", "Y", "Te", "Te", "Te", "Te", "Y", "Y", "Y", "Y", "Te", "Te", "Te", "Te", "Y", "Y", "Y", "Y", "Te", "Te", "Te", "Te"], "cartesian_positions_angstrom": [[6.218, 4.19, -12.854], [6.217, 0.014, -12.847], [2.062, 4.198, -12.83], [2.062, 0.006, -12.826], [4.143, 6.254, -11.677], [8.289, 6.254, -11.675], [-0.014, 2.106, -11.689], [4.136, 2.107, -11.693], [8.171, 4.322, -9.541], [4.245, 8.173, -9.536], [-0.142, 8.182, -9.54], [4.266, 4.328, -9.541], [2.073, 6.202, -8.58], [6.225, 6.24, -8.31], [2.068, 2.046, -9.178], [6.217, 2.069, -9.242], [0.036, 0.793, -7.206], [8.336, 3.375, -7.218], [4.126, 0.79, -7.203], [4.127, 3.37, -7.221], [6.235, 8.286, -6.018], [6.23, 4.177, -6.021], [2.079, -0.008, -5.982], [2.078, 4.161, -5.988], [6.231, 6.231, -4.323], [6.231, 2.077, -4.323], [2.077, 6.231, -4.323], [2.077, 2.077, -4.323], [0.0, 6.231, -2.726], [8.308, 2.077, -2.726], [4.154, 6.231, -2.726], [4.154, 2.077, -2.726], [0.0, 0.0, -1.363], [8.308, 4.154, -1.363], [4.154, 0.0, -1.363], [4.154, 4.154, -1.363], [6.231, 8.308, 0.0], [6.231, 4.154, 0.0], [2.077, 0.0, 0.0], [2.077, 4.154, 0.0], [6.231, 6.231, 1.597], [6.231, 2.077, 1.597], [2.077, 6.231, 1.597], [2.077, 2.077, 1.597], [0.0, 6.231, 3.195], [8.308, 2.077, 3.195], [4.154, 6.231, 3.195], [4.154, 2.077, 3.195], [0.0, 0.0, 4.557], [8.308, 4.154, 4.557], [4.154, 0.0, 4.557], [4.154, 4.154, 4.557], [6.231, 8.285, 5.932], [6.231, 4.167, 5.932], [2.077, -0.023, 5.932], [2.077, 4.168, 5.932], [6.226, 2.072, 7.48], [2.072, 2.072, 7.48], [6.226, 6.226, 7.558], [2.072, 6.226, 7.559], [8.303, 2.065, 9.08], [4.15, 2.065, 9.08], [8.302, 6.219, 9.174], [4.15, 6.219, 9.174], [8.301, 4.069, 10.47], [4.151, 0.059, 10.469], [-0.003, 0.059, 10.469], [4.147, 4.069, 10.47], [2.074, 8.278, 11.968], [2.07, 4.156, 11.968], [6.228, 8.278, 11.967], [6.224, 4.157, 11.968], [8.301, 6.215, 12.711], [4.146, 6.215, 12.711], [6.218, 2.062, 13.996], [2.064, 2.062, 13.996], [8.294, 4.103, 15.091], [8.296, 8.327, 15.091], [4.14, 4.103, 15.091], [4.142, 8.327, 15.091], [0.019, 4.131, 18.045], [0.019, 8.292, 18.045], [4.173, 4.131, 18.045], [4.173, 8.292, 18.045], [6.251, 6.212, 18.666], [6.25, 2.058, 18.683], [2.097, 6.212, 18.666], [2.096, 2.058, 18.682], [6.248, 2.058, 22.038], [6.247, 6.212, 22.018], [2.094, 2.058, 22.036], [2.094, 6.212, 22.017], [4.171, 4.134, 21.434], [4.171, 8.293, 21.434], [0.016, 4.134, 21.432], [0.016, 8.293, 21.434], [4.17, 8.29, 24.561], [4.171, 4.138, 24.56], [0.016, 8.291, 24.562], [0.016, 4.137, 24.559], [2.094, 2.062, 25.106], [2.093, 6.216, 25.078], [6.246, 2.062, 25.108], [6.247, 6.216, 25.08]]}, "structure_relaxed_in_r2scan": {"lattice_angstrom": [[8.308, 0.0, 0.0], [0.0, 8.308, 0.0], [2.097, -0.026, 40.654]], "species": ["Te", "Te", "Te", "Te", "Y", "Y", "Y", "Y", "As", "As", "As", "As", "In", "Y", "In", "In", "Ga", "Ga", "Ga", "Ga", "As", "As", "As", "As", "In", "In", "In", "In", "As", "As", "As", "As", "Ga", "Ga", "Ga", "Ga", "As", "As", "As", "As", "In", "In", "In", "In", "As", "As", "As", "As", "Ga", "Ga", "Ga", "Ga", "As", "As", "As", "As", "In", "In", "In", "In", "As", "As", "As", "As", "Ga", "Ga", "Ga", "Ga", "As", "As", "As", "As", "Y", "Y", "Y", "Y", "Te", "Te", "Te", "Te", "Y", "Y", "Y", "Y", "Te", "Te", "Te", "Te", "Y", "Y", "Y", "Y", "Te", "Te", "Te", "Te", "Y", "Y", "Y", "Y", "Te", "Te", "Te", "Te"], "cartesian_positions_angstrom": [[6.224, 4.178, -12.869], [6.224, -0.014, -12.872], [2.07, 4.184, -12.851], [2.07, -0.017, -12.851], [4.16, 6.236, -11.7], [8.289, 6.236, -11.7], [-0.004, 2.082, -11.754], [4.144, 2.082, -11.756], [8.201, 4.314, -9.55], [4.248, 8.156, -9.551], [-0.109, 8.158, -9.551], [4.248, 4.314, -9.549], [2.07, 6.235, -8.498], [6.226, 6.233, -8.392], [2.071, 2.075, -9.299], [6.222, 2.079, -9.425], [0.009, 0.803, -7.262], [8.317, 3.358, -7.261], [4.139, 0.803, -7.262], [4.14, 3.357, -7.261], [6.229, 8.289, -6.002], [6.229, 4.177, -6.001], [2.075, -0.0, -5.99], [2.075, 4.156, -5.989], [6.231, 6.231, -4.323], [6.231, 2.077, -4.323], [2.077, 6.231, -4.323], [2.077, 2.077, -4.323], [0.0, 6.231, -2.726], [8.308, 2.077, -2.726], [4.154, 6.231, -2.726], [4.154, 2.077, -2.726], [0.0, 0.0, -1.363], [8.308, 4.154, -1.363], [4.154, 0.0, -1.363], [4.154, 4.154, -1.363], [6.231, 8.308, 0.0], [6.231, 4.154, 0.0], [2.077, 0.0, 0.0], [2.077, 4.154, 0.0], [6.231, 6.231, 1.597], [6.231, 2.077, 1.597], [2.077, 6.231, 1.597], [2.077, 2.077, 1.597], [0.0, 6.231, 3.195], [8.308, 2.077, 3.195], [4.154, 6.231, 3.195], [4.154, 2.077, 3.195], [0.0, 0.0, 4.557], [8.308, 4.154, 4.557], [4.154, 0.0, 4.557], [4.154, 4.154, 4.557], [6.231, 8.293, 5.931], [6.231, 4.162, 5.931], [2.077, -0.015, 5.931], [2.077, 4.162, 5.931], [6.23, 2.073, 7.504], [2.076, 2.073, 7.505], [6.23, 6.227, 7.548], [2.076, 6.227, 7.548], [8.307, 2.07, 9.104], [4.153, 2.07, 9.104], [8.307, 6.224, 9.145], [4.153, 6.224, 9.146], [8.306, 4.099, 10.485], [4.152, 0.04, 10.485], [-0.002, 0.04, 10.485], [4.152, 4.098, 10.485], [2.075, 8.278, 11.966], [2.075, 4.168, 11.967], [6.229, 8.277, 11.967], [6.229, 4.168, 11.968], [8.307, 6.222, 12.874], [4.152, 6.222, 12.873], [6.23, 2.067, 14.035], [2.075, 2.067, 14.034], [8.307, 4.097, 15.136], [8.307, 8.343, 15.137], [4.152, 4.098, 15.135], [4.152, 8.343, 15.136], [0.012, 4.135, 18.164], [0.012, 8.294, 18.164], [4.166, 4.137, 18.162], [4.166, 8.291, 18.162], [6.244, 6.214, 18.642], [6.241, 2.06, 18.662], [2.089, 6.214, 18.642], [2.092, 2.06, 18.662], [6.235, 2.06, 22.031], [6.258, 6.214, 21.977], [2.099, 2.06, 22.03], [2.077, 6.214, 21.977], [4.167, 4.139, 21.404], [4.167, 8.289, 21.403], [0.013, 4.122, 21.395], [0.013, 8.306, 21.395], [4.168, 8.304, 24.527], [4.168, 4.123, 24.528], [0.014, 8.289, 24.514], [0.014, 4.137, 24.515], [2.085, 2.059, 25.151], [2.094, 6.213, 25.083], [6.25, 2.059, 25.152], [6.241, 6.213, 25.084]]}}, {"contact_face": "(100)", "contact_strains_percent": [-4.7, -4.7], "area_angstrom2": 86.3, "formula": "As45Ga20In20Te25Y26", "electron_barrier_eV": -0.38, "hole_barrier_eV": 0.89, "interface_energy_J_per_m2": -0.4, "k_mesh": [4, 4, 1], "largest_force_eV_per_angstrom": 0.104, "relaxation_settled": true, "thickest_mixed_layer_angstrom": 3.3, "contact_atoms": 51, "contact_atoms_over_3.6_angstrom_from_the_semiconductors": 32, "structure_from_the_learned_potential": {"lattice_angstrom": [[4.154, 8.308, 0.0], [-8.308, 4.154, 0.0], [4.203, 0.147, 43.144]], "species": ["As", "Te", "Te", "Te", "Te", "Y", "Y", "Y", "Y", "Y", "As", "Te", "Y", "As", "As", "As", "In", "In", "In", "In", "In", "As", "As", "As", "As", "As", "Ga", "Ga", "Ga", "Ga", "Ga", "As", "As", "As", "As", "As", "In", "In", "In", "In", "In", "As", "As", "As", "As", "As", "Ga", "Ga", "Ga", "Ga", "Ga", "As", "As", "As", "As", "As", "In", "In", "In", "In", "In", "As", "As", "As", "As", "As", "Ga", "Ga", "Ga", "Ga", "Ga", "As", "As", "As", "As", "As", "In", "In", "In", "In", "In", "As", "As", "As", "As", "As", "Ga", "Ga", "Ga", "Ga", "Ga", "As", "As", "As", "As", "As", "Y", "Y", "Y", "Y", "Y", "Te", "Te", "Te", "Te", "Te", "Y", "Y", "Y", "Y", "Y", "Te", "Te", "Te", "Te", "Te", "Y", "Y", "Y", "Y", "Y", "Te", "Te", "Te", "Te", "Te", "Y", "Y", "Y", "Y", "Y", "Te", "Te", "Te", "Te", "Te"], "cartesian_positions_angstrom": [[-0.819, 8.576, -15.383], [1.639, 5.095, -15.336], [-1.811, 2.78, -15.35], [-4.215, 6.015, -15.197], [-7.452, 3.678, -15.227], [1.942, 8.058, -15.068], [-3.586, 8.987, -14.734], [-1.219, 5.79, -14.604], [-4.265, 2.333, -13.351], [0.188, 1.95, -13.119], [2.053, 8.578, -12.195], [-2.0, 8.337, -12.055], [-4.176, 6.122, -12.239], [-2.008, 4.149, -12.137], [-6.229, 8.094, -12.05], [-6.219, 4.204, -11.933], [2.085, 6.266, -10.672], [-2.092, 2.097, -10.29], [-2.162, 10.617, -10.126], [-6.323, 6.295, -10.043], [-1.882, 5.93, -10.07], [-4.321, 10.398, -8.767], [-4.104, 6.219, -8.658], [0.232, 6.244, -8.712], [-0.003, 10.398, -8.689], [-0.099, 2.074, -8.582], [-4.143, 4.139, -7.258], [-4.139, 8.356, -7.326], [-0.051, -0.056, -7.274], [0.036, 4.191, -7.256], [0.008, 8.312, -7.301], [-6.25, 4.148, -5.953], [2.115, 4.145, -5.939], [2.053, 8.305, -5.921], [-2.057, 4.167, -5.931], [-2.072, 8.316, -5.965], [-2.077, 10.385, -4.323], [-6.231, 6.231, -4.323], [2.077, 6.231, -4.323], [-2.077, 2.077, -4.323], [-2.077, 6.231, -4.323], [-4.154, 2.077, -2.726], [-4.154, 6.231, -2.726], [-4.154, 10.385, -2.726], [0.0, 2.077, -2.726], [0.0, 6.231, -2.726], [-4.154, 4.154, -1.363], [-4.154, 8.308, -1.363], [0.0, 0.0, -1.363], [0.0, 4.154, -1.363], [0.0, 8.308, -1.363], [-6.231, 4.154, 0.0], [2.077, 4.154, 0.0], [2.077, 8.308, 0.0], [-2.077, 4.154, 0.0], [-2.077, 8.308, 0.0], [-2.077, 10.385, 1.597], [-6.231, 6.231, 1.597], [2.077, 6.231, 1.597], [-2.077, 2.077, 1.597], [-2.077, 6.231, 1.597], [-4.154, 2.077, 3.195], [-4.154, 6.231, 3.195], [-4.154, 10.385, 3.195], [0.0, 2.077, 3.195], [0.0, 6.231, 3.195], [-4.154, 4.154, 4.557], [-4.154, 8.308, 4.557], [0.0, 0.0, 4.557], [0.0, 4.154, 4.557], [0.0, 8.308, 4.557], [-6.231, 4.148, 5.942], [2.081, 4.104, 5.923], [2.082, 8.355, 5.938], [-2.081, 4.098, 5.937], [-2.081, 8.347, 5.923], [-2.166, 6.226, 7.42], [2.158, 6.226, 7.419], [-2.032, 10.402, 7.564], [-6.282, 6.204, 7.564], [-2.08, 2.073, 7.638], [-0.003, 6.221, 8.872], [-4.145, 10.318, 9.105], [-4.169, 6.273, 9.106], [-4.165, 2.087, 9.258], [0.007, 2.047, 9.259], [-0.027, 4.359, 10.391], [0.021, 8.083, 10.389], [-4.204, 12.28, 10.533], [-4.112, 4.31, 10.536], [-4.159, 8.294, 10.541], [-1.996, 8.247, 11.836], [1.986, 4.19, 11.837], [2.026, 8.265, 11.973], [-2.029, 4.169, 11.972], [-6.236, 4.143, 12.106], [0.1, 2.147, 12.546], [-0.112, 10.282, 12.548], [2.669, 6.084, 13.839], [-2.652, 6.354, 13.846], [-6.23, 4.14, 15.081], [-5.562, 7.09, 15.047], [-2.727, 9.496, 15.054], [-0.849, 0.605, 15.178], [-3.3, 3.516, 15.166], [0.01, 6.221, 15.249], [-2.484, 9.504, 18.017], [-0.838, 0.413, 18.115], [-3.285, 3.702, 18.1], [-5.788, 7.078, 18.013], [0.018, 6.213, 18.17], [-6.216, 4.138, 18.395], [-0.377, 3.299, 18.765], [-2.903, 6.616, 18.73], [-5.369, 9.966, 18.76], [0.411, 9.127, 18.792], [-6.213, 4.131, 22.023], [-0.4, 3.306, 22.07], [-2.894, 6.648, 22.066], [-5.386, 9.919, 22.103], [0.423, 9.127, 22.116], [-5.806, 7.022, 21.407], [0.021, 6.221, 21.513], [-2.476, 9.556, 21.421], [-0.819, 0.381, 21.551], [-3.312, 3.728, 21.48], [-5.793, 7.048, 24.526], [-0.012, 6.212, 24.612], [-2.512, 9.511, 24.555], [-0.827, 0.413, 24.757], [-3.273, 3.731, 24.623], [-5.408, 9.944, 25.189], [0.398, 9.13, 25.19], [-6.2, 4.127, 25.002], [-0.376, 3.32, 25.13], [-2.91, 6.626, 25.137]]}, "structure_relaxed_in_r2scan": {"lattice_angstrom": [[4.154, 8.308, 0.0], [-8.308, 4.154, 0.0], [4.186, 0.329, 43.069]], "species": ["As", "Te", "Te", "Te", "Te", "Y", "Y", "Y", "Y", "Y", "As", "Te", "Y", "As", "As", "As", "In", "In", "In", "In", "In", "As", "As", "As", "As", "As", "Ga", "Ga", "Ga", "Ga", "Ga", "As", "As", "As", "As", "As", "In", "In", "In", "In", "In", "As", "As", "As", "As", "As", "Ga", "Ga", "Ga", "Ga", "Ga", "As", "As", "As", "As", "As", "In", "In", "In", "In", "In", "As", "As", "As", "As", "As", "Ga", "Ga", "Ga", "Ga", "Ga", "As", "As", "As", "As", "As", "In", "In", "In", "In", "In", "As", "As", "As", "As", "As", "Ga", "Ga", "Ga", "Ga", "Ga", "As", "As", "As", "As", "As", "Y", "Y", "Y", "Y", "Y", "Te", "Te", "Te", "Te", "Te", "Y", "Y", "Y", "Y", "Y", "Te", "Te", "Te", "Te", "Te", "Y", "Y", "Y", "Y", "Y", "Te", "Te", "Te", "Te", "Te", "Y", "Y", "Y", "Y", "Y", "Te", "Te", "Te", "Te", "Te"], "cartesian_positions_angstrom": [[-0.769, 8.362, -15.432], [1.646, 4.922, -15.294], [-1.78, 2.567, -15.46], [-4.288, 5.832, -15.215], [-7.399, 3.528, -15.219], [1.976, 7.907, -15.002], [-3.506, 8.837, -14.818], [-1.294, 5.57, -14.766], [-4.378, 2.425, -13.612], [0.235, 2.02, -13.124], [2.07, 8.571, -12.179], [-2.053, 8.644, -12.175], [-4.014, 6.15, -12.185], [-1.982, 4.059, -12.268], [-6.185, 8.084, -11.922], [-6.182, 4.297, -11.875], [2.114, 6.278, -10.657], [-2.144, 2.173, -10.34], [-2.173, 10.641, -10.138], [-6.276, 6.276, -9.974], [-1.831, 6.158, -10.195], [-4.309, 10.418, -8.708], [-4.061, 6.206, -8.589], [0.229, 6.243, -8.68], [-0.014, 10.423, -8.656], [-0.133, 2.083, -8.593], [-4.163, 4.156, -7.237], [-4.151, 8.326, -7.317], [-0.07, -0.023, -7.275], [0.022, 4.183, -7.275], [0.005, 8.317, -7.317], [-6.274, 4.146, -5.925], [2.096, 4.151, -5.921], [2.038, 8.314, -5.901], [-2.062, 4.165, -5.911], [-2.071, 8.319, -5.944], [-2.077, 10.385, -4.323], [-6.231, 6.231, -4.323], [2.077, 6.231, -4.323], [-2.077, 2.077, -4.323], [-2.077, 6.231, -4.323], [-4.154, 2.077, -2.726], [-4.154, 6.231, -2.726], [-4.154, 10.385, -2.726], [0.0, 2.077, -2.726], [0.0, 6.231, -2.726], [-4.154, 4.154, -1.363], [-4.154, 8.308, -1.363], [0.0, 0.0, -1.363], [0.0, 4.154, -1.363], [0.0, 8.308, -1.363], [-6.231, 4.154, 0.0], [2.077, 4.154, 0.0], [2.077, 8.308, 0.0], [-2.077, 4.154, 0.0], [-2.077, 8.308, 0.0], [-2.077, 10.385, 1.597], [-6.231, 6.231, 1.597], [2.077, 6.231, 1.597], [-2.077, 2.077, 1.597], [-2.077, 6.231, 1.597], [-4.154, 2.077, 3.195], [-4.154, 6.231, 3.195], [-4.154, 10.385, 3.195], [0.0, 2.077, 3.195], [0.0, 6.231, 3.195], [-4.154, 4.154, 4.557], [-4.154, 8.308, 4.557], [0.0, 0.0, 4.557], [0.0, 4.154, 4.557], [0.0, 8.308, 4.557], [-6.231, 4.15, 5.936], [2.083, 4.114, 5.916], [2.081, 8.35, 5.93], [-2.081, 4.107, 5.931], [-2.083, 8.343, 5.916], [-2.148, 6.23, 7.447], [2.15, 6.226, 7.446], [-2.037, 10.397, 7.569], [-6.271, 6.212, 7.567], [-2.077, 2.073, 7.63], [0.002, 6.225, 8.908], [-4.143, 10.352, 9.121], [-4.165, 6.251, 9.119], [-4.16, 2.084, 9.241], [0.007, 2.057, 9.239], [-0.044, 4.329, 10.406], [0.048, 8.117, 10.409], [-4.179, 12.33, 10.561], [-4.128, 4.274, 10.56], [-4.155, 8.3, 10.524], [-2.0, 8.243, 11.813], [1.998, 4.202, 11.814], [2.052, 8.289, 11.982], [-2.046, 4.159, 11.976], [-6.232, 4.146, 12.133], [0.136, 2.19, 12.726], [-0.137, 10.256, 12.714], [2.692, 6.073, 13.859], [-2.67, 6.368, 13.863], [-6.224, 4.142, 15.082], [-5.631, 7.098, 15.084], [-2.656, 9.492, 15.097], [-0.849, 0.56, 15.251], [-3.289, 3.563, 15.233], [0.012, 6.214, 15.159], [-2.491, 9.511, 18.135], [-0.825, 0.432, 18.235], [-3.297, 3.692, 18.21], [-5.786, 7.077, 18.118], [0.017, 6.218, 18.117], [-6.215, 4.139, 18.432], [-0.379, 3.325, 18.642], [-2.887, 6.609, 18.604], [-5.388, 9.976, 18.626], [0.41, 9.108, 18.673], [-6.211, 4.137, 21.835], [-0.387, 3.316, 21.912], [-2.886, 6.636, 21.905], [-5.396, 9.931, 21.915], [0.412, 9.115, 21.938], [-5.796, 7.035, 21.354], [0.016, 6.218, 21.448], [-2.486, 9.543, 21.406], [-0.826, 0.391, 21.509], [-3.298, 3.717, 21.463], [-5.799, 7.026, 24.439], [-0.015, 6.208, 24.568], [-2.5, 9.501, 24.524], [-0.805, 0.405, 24.694], [-3.264, 3.729, 24.596], [-5.403, 9.933, 25.016], [0.414, 9.124, 25.03], [-6.189, 4.106, 24.884], [-0.37, 3.309, 25.007], [-2.917, 6.625, 24.996]]}}, {"contact_face": "(100)", "contact_strains_percent": [6.5, 6.5], "area_angstrom2": 86.3, "formula": "As45Ga20In20Te20Y23", "electron_barrier_eV": -0.45, "hole_barrier_eV": 0.97, "interface_energy_J_per_m2": -0.24, "rough_electron_barriers_at_the_semiconductors_upper_and_lower_faces_from_the_field_in_its_middle_eV": [-0.64, -0.27], "k_mesh": [4, 4, 1], "largest_force_eV_per_angstrom": 0.089, "relaxation_settled": true, "thickest_mixed_layer_angstrom": 0.2, "contact_atoms": 43, "contact_atoms_over_3.6_angstrom_from_the_semiconductors": 30, "structure_from_the_learned_potential": {"lattice_angstrom": [[4.154, 8.308, 0.0], [-8.308, 4.154, 0.0], [-0.212, -3.524, 42.472]], "species": ["Te", "Te", "Te", "Te", "Y", "Y", "Y", "Y", "Y", "Y", "As", "As", "As", "As", "As", "In", "In", "In", "In", "In", "As", "As", "As", "As", "As", "Ga", "Ga", "Ga", "Ga", "Ga", "As", "As", "As", "As", "As", "In", "In", "In", "In", "In", "As", "As", "As", "As", "As", "Ga", "Ga", "Ga", "Ga", "Ga", "As", "As", "As", "As", "As", "In", "In", "In", "In", "In", "As", "As", "As", "As", "As", "Ga", "Ga", "Ga", "Ga", "Ga", "As", "As", "As", "As", "As", "In", "In", "In", "In", "In", "As", "As", "As", "As", "As", "Ga", "Ga", "Ga", "Ga", "Ga", "As", "As", "As", "As", "As", "Y", "Y", "Y", "Y", "Y", "Te", "Te", "Te", "Te", "Y", "Y", "Y", "Y", "Te", "Te", "Te", "Te", "Y", "Y", "Y", "Y", "Te", "Te", "Te", "Te", "Y", "Y", "Y", "Y", "Te", "Te", "Te", "Te"], "cartesian_positions_angstrom": [[-2.805, 6.68, -15.414], [-0.655, 10.618, -15.448], [3.27, 8.716, -15.376], [0.948, 4.619, -15.258], [-2.029, 3.721, -15.332], [0.16, 7.656, -14.759], [0.292, 2.243, -13.033], [-4.148, 10.78, -13.11], [-3.835, 6.284, -12.587], [-4.305, 2.295, -12.534], [-1.965, 3.873, -12.44], [-2.182, 8.683, -12.505], [1.965, 8.26, -12.154], [-6.012, 8.239, -12.04], [-6.24, 4.349, -12.05], [2.015, 6.199, -10.354], [-1.848, 6.272, -10.406], [-1.99, 1.997, -10.324], [-6.133, 6.388, -10.082], [-2.226, 10.294, -10.211], [-4.15, 2.103, -8.791], [-3.988, 6.226, -8.671], [0.052, 6.225, -8.655], [-4.258, 10.382, -8.656], [0.004, 2.09, -8.666], [-4.155, 4.177, -7.309], [-4.148, 8.28, -7.272], [0.003, -0.004, -7.271], [-0.023, 4.174, -7.256], [0.014, 8.323, -7.322], [-6.224, 4.15, -5.951], [2.073, 4.148, -5.938], [2.077, 8.317, -5.949], [-2.098, 4.144, -5.935], [-2.057, 8.32, -5.952], [-2.077, 10.385, -4.323], [-6.231, 6.231, -4.323], [2.077, 6.231, -4.323], [-2.077, 2.077, -4.323], [-2.077, 6.231, -4.323], [-4.154, 2.077, -2.726], [-4.154, 6.231, -2.726], [-4.154, 10.385, -2.726], [0.0, 2.077, -2.726], [0.0, 6.231, -2.726], [-4.154, 4.154, -1.363], [-4.154, 8.308, -1.363], [0.0, 0.0, -1.363], [0.0, 4.154, -1.363], [0.0, 8.308, -1.363], [-6.231, 4.154, 0.0], [2.077, 4.154, 0.0], [2.077, 8.308, 0.0], [-2.077, 4.154, 0.0], [-2.077, 8.308, 0.0], [-2.077, 10.385, 1.597], [-6.231, 6.231, 1.597], [2.077, 6.231, 1.597], [-2.077, 2.077, 1.597], [-2.077, 6.231, 1.597], [-4.154, 2.077, 3.195], [-4.154, 6.231, 3.195], [-4.154, 10.385, 3.195], [0.0, 2.077, 3.195], [0.0, 6.231, 3.195], [-4.154, 4.154, 4.557], [-4.154, 8.308, 4.557], [0.0, 0.0, 4.557], [0.0, 4.154, 4.557], [0.0, 8.308, 4.557], [-6.224, 4.183, 5.942], [2.07, 4.123, 5.97], [2.077, 8.304, 5.904], [-2.07, 4.174, 5.971], [-2.084, 8.268, 5.94], [-2.081, 10.379, 7.44], [2.006, 6.244, 7.474], [-2.015, 2.054, 7.477], [-2.099, 6.236, 7.595], [-6.223, 6.216, 7.596], [0.02, 10.354, 9.022], [-4.183, 10.39, 9.022], [-0.02, 1.921, 9.187], [0.01, 6.362, 9.181], [-4.161, 6.217, 9.26], [-0.005, 4.143, 10.245], [-4.126, 3.952, 10.475], [-4.204, 8.479, 10.471], [-4.108, 12.194, 10.622], [-0.048, 8.547, 10.619], [-1.978, 4.164, 11.935], [1.957, 4.116, 11.934], [-2.194, 8.378, 12.042], [-6.127, 4.046, 12.05], [2.073, 8.292, 12.128], [-4.166, 6.217, 12.359], [-0.028, 6.222, 12.471], [-0.002, 2.059, 12.472], [-2.072, 10.343, 14.288], [2.093, 8.292, 15.073], [-4.956, 9.561, 15.111], [-3.335, 2.842, 15.119], [-7.405, 5.053, 15.182], [-0.854, 7.344, 15.194], [-7.478, 5.363, 18.161], [-2.939, 3.057, 18.054], [-4.925, 9.189, 18.055], [-1.27, 7.322, 18.159], [2.075, 8.251, 18.189], [-2.041, 10.417, 18.124], [0.03, 4.222, 18.139], [-4.2, 6.147, 18.087], [-2.15, 9.889, 21.18], [2.168, 8.811, 21.167], [-3.815, 6.522, 21.179], [-0.293, 3.83, 21.227], [-5.291, 9.37, 21.1], [-0.704, 7.106, 21.124], [-7.163, 5.133, 21.16], [-3.392, 3.269, 21.07], [-1.33, 7.376, 24.052], [-4.796, 9.108, 24.063], [-2.874, 2.981, 24.038], [-7.535, 5.276, 24.162], [-4.203, 6.067, 24.218], [0.103, 4.204, 24.304], [-2.001, 10.478, 24.21], [2.043, 8.129, 24.107]]}, "structure_relaxed_in_r2scan": {"lattice_angstrom": [[4.154, 8.308, 0.0], [-8.308, 4.154, 0.0], [-0.415, -3.752, 42.534]], "species": ["Te", "Te", "Te", "Te", "Y", "Y", "Y", "Y", "Y", "Y", "As", "As", "As", "As", "As", "In", "In", "In", "In", "In", "As", "As", "As", "As", "As", "Ga", "Ga", "Ga", "Ga", "Ga", "As", "As", "As", "As", "As", "In", "In", "In", "In", "In", "As", "As", "As", "As", "As", "Ga", "Ga", "Ga", "Ga", "Ga", "As", "As", "As", "As", "As", "In", "In", "In", "In", "In", "As", "As", "As", "As", "As", "Ga", "Ga", "Ga", "Ga", "Ga", "As", "As", "As", "As", "As", "In", "In", "In", "In", "In", "As", "As", "As", "As", "As", "Ga", "Ga", "Ga", "Ga", "Ga", "As", "As", "As", "As", "As", "Y", "Y", "Y", "Y", "Y", "Te", "Te", "Te", "Te", "Y", "Y", "Y", "Y", "Te", "Te", "Te", "Te", "Y", "Y", "Y", "Y", "Te", "Te", "Te", "Te", "Y", "Y", "Y", "Y", "Te", "Te", "Te", "Te"], "cartesian_positions_angstrom": [[-2.51, 6.908, -15.575], [-0.529, 10.725, -15.433], [3.566, 9.12, -15.554], [1.208, 4.719, -15.453], [-1.809, 3.927, -15.43], [0.635, 7.694, -15.096], [-0.083, 2.1, -12.681], [-3.637, 10.986, -13.58], [-3.812, 6.462, -12.822], [-4.009, 2.177, -12.448], [-1.996, 4.161, -12.659], [-2.158, 8.785, -12.374], [2.156, 7.891, -12.642], [-6.17, 7.99, -11.931], [-6.103, 4.298, -11.964], [1.98, 6.124, -10.607], [-2.032, 6.262, -10.417], [-1.95, 1.908, -10.186], [-6.138, 6.238, -10.012], [-2.258, 10.398, -10.218], [-4.185, 2.108, -8.714], [-4.021, 6.192, -8.544], [0.024, 6.215, -8.775], [-4.351, 10.392, -8.706], [0.029, 2.059, -8.496], [-4.175, 4.135, -7.238], [-4.17, 8.315, -7.29], [-0.052, -0.058, -7.236], [0.001, 4.205, -7.271], [-0.03, 8.289, -7.369], [-6.268, 4.133, -5.903], [2.078, 4.167, -5.91], [2.011, 8.305, -5.924], [-2.078, 4.149, -5.909], [-2.076, 8.315, -5.943], [-2.077, 10.385, -4.323], [-6.231, 6.231, -4.323], [2.077, 6.231, -4.323], [-2.077, 2.077, -4.323], [-2.077, 6.231, -4.323], [-4.154, 2.077, -2.726], [-4.154, 6.231, -2.726], [-4.154, 10.385, -2.726], [0.0, 2.077, -2.726], [0.0, 6.231, -2.726], [-4.154, 4.154, -1.363], [-4.154, 8.308, -1.363], [0.0, 0.0, -1.363], [0.0, 4.154, -1.363], [0.0, 8.308, -1.363], [-6.231, 4.154, 0.0], [2.077, 4.154, 0.0], [2.077, 8.308, 0.0], [-2.077, 4.154, 0.0], [-2.077, 8.308, 0.0], [-2.077, 10.385, 1.597], [-6.231, 6.231, 1.597], [2.077, 6.231, 1.597], [-2.077, 2.077, 1.597], [-2.077, 6.231, 1.597], [-4.154, 2.077, 3.195], [-4.154, 6.231, 3.195], [-4.154, 10.385, 3.195], [0.0, 2.077, 3.195], [0.0, 6.231, 3.195], [-4.154, 4.154, 4.557], [-4.154, 8.308, 4.557], [0.0, 0.0, 4.557], [0.0, 4.154, 4.557], [0.0, 8.308, 4.557], [-6.231, 4.188, 5.929], [2.07, 4.143, 5.952], [2.074, 8.313, 5.881], [-2.075, 4.192, 5.951], [-2.085, 8.29, 5.923], [-2.092, 10.389, 7.472], [2.024, 6.269, 7.49], [-2.04, 2.061, 7.474], [-2.114, 6.264, 7.6], [-6.23, 6.23, 7.597], [0.013, 10.427, 9.027], [-4.185, 10.446, 9.055], [-0.04, 1.936, 9.154], [0.004, 6.385, 9.144], [-4.179, 6.278, 9.239], [-0.061, 4.148, 10.19], [-4.137, 4.057, 10.484], [-4.258, 8.517, 10.49], [-4.079, 12.258, 10.681], [-0.041, 8.609, 10.615], [-2.022, 4.248, 11.844], [1.83, 4.146, 11.893], [-2.223, 8.438, 11.941], [-6.066, 4.13, 12.033], [2.102, 8.31, 12.059], [-4.269, 6.401, 12.559], [-0.077, 6.267, 12.38], [-0.176, 2.16, 12.609], [-1.943, 10.333, 14.231], [2.177, 8.128, 15.036], [-4.8, 9.369, 14.954], [-3.098, 2.719, 14.994], [-7.341, 4.982, 15.141], [-0.836, 7.3, 15.112], [-7.488, 5.327, 18.134], [-2.805, 2.969, 17.987], [-4.827, 9.085, 17.96], [-1.193, 7.218, 18.11], [2.104, 8.105, 18.1], [-1.941, 10.352, 18.011], [0.129, 4.199, 17.978], [-4.122, 6.055, 17.991], [-2.182, 9.89, 21.081], [2.344, 8.738, 21.046], [-3.898, 6.491, 21.084], [-0.146, 3.764, 21.038], [-5.278, 9.339, 20.988], [-0.798, 7.082, 21.098], [-7.023, 5.085, 21.092], [-3.257, 3.199, 20.983], [-1.319, 7.346, 24.058], [-4.786, 9.134, 23.968], [-2.922, 2.973, 23.966], [-7.462, 5.236, 24.096], [-4.198, 6.088, 24.155], [0.108, 4.172, 24.148], [-1.956, 10.429, 24.117], [2.023, 8.168, 24.013]]}}], "notes_on_the_results": {"notes": ["in cells 1, 3 and 4 the two interfaces together are rich in the semiconductor's anions, as the search could choose among a face's endings and add atoms; a real contact with fewer to draw on could have another barrier", "at electron barriers under 0.17 eV the Fermi level is inside r²SCAN's own conduction band, whose electrons may hold the barrier up", "in 2 of its 4 cells the two crystals have mixed, so the interface isn't abrupt: the barrier there is that of the mixed layer found, and not of the contact's own crystal and face, and the interface energy includes the heat of that reaction, as far as this thin cell and short search let it go", "the search could add or remove atoms at the chemical potentials given, as if from a reservoir, and the interface energy includes what that gained; had the two crystals been their only source, with pure elements left over or the alloy's proportions shifted, the same cells would give 0.14 J/m², or less if those elements reacted in turn", "along (001) this ordered alloy is a stack of pure planes, and the search tried only three of each face's four endings, so which parent compound's layer meets the contact, and a surplus of up to a plane, may come from that limit or from only a slight preference", "the calculated gap is 0.2 to 0.4 eV narrower than the measured one"]}, "run_times": ["structure search with the learned potential PET-MAD, 4 runs (104 to 151 atoms): 351 to 689 s each on 16 vCPUs (AMD EPYC).", "r²SCAN relaxation in our DFT code, 4 runs (104 to 151 atoms): 161 to 640 s each on 16 vCPUs (AMD EPYC, Intel Xeon).", "r²SCAN single point in our DFT code (151 atoms): 393 s on 60 vCPUs (AMD EPYC).", "r²SCAN single point in our DFT code (104 atoms): 126 s on 16 vCPUs (AMD EPYC).", "r²SCAN single point in our DFT code, 2 runs (128 to 136 atoms): 130 to 205 s each on 60 vCPUs (AMD EPYC)."]}